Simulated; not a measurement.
{"formula": "NdOs2Si2", "space_group": "I4/mmm", "property": "plasma frequency and Fermi velocity", "method": {"name": "r²SCAN", "program": "Our DFT code and BoltzTraP2 26.3.1", "known_error": "In our tests on 28 metals, its plasma frequencies missed the measured ones by 13% in the median and were mostly too high, most of all in the magnets Fe and FeSn, at 1.7 and 2.6 times the measured."}, "notes": ["BoltzTraP2 interpolated the bands from 264 irreducible k-points. The sums over the Fermi surface are at 300 K, without spin–orbit coupling. The plasma frequency is Drude's, unscreened. All electrons are taken to have one mean free path λ, which isn't calculated. Correlations that make electrons heavier are left out.", "The remaining notes are on the crystal's structure and ground state.", "Nd is calculated as trivalent, with its 4f electrons held in the core, so their moment and levels are left out. Its PAW file is pslibrary's, regenerated with an added f projector that was set by agreement with VASP.", "The ground state's values with spin–orbit coupling are our DFT code's without it, plus the changes that VASP finds in r²SCAN, since our DFT code can't add it with our PAW files that hold 4f electrons in the core."], "structure": {"cell": {"a": 4.201, "c": 9.852}, "sites": [["Nd", "2a", 0, 0, 0], ["Os", "4d", 0, 0.5, 0.25], ["Si", "4e", 0, 0, 0.3658]], "relaxed_in": "r²SCAN", "starting_structure": "a calculated one from the Materials Project"}, "values": {"plasma_frequency_eV": 4.75, "rms_fermi_velocity_1e5_m_per_s": 5.63, "resistivity_times_mean_free_path_1e-16_ohm_m2": 13.3, "lowest_plasma_frequency_eV": 4.04, "highest_plasma_frequency_eV": 5.91, "resistivity_times_mean_free_path_along_best_axis_1e-16_ohm_m2": 9.36, "resistivity_times_mean_free_path_along_worst_axis_1e-16_ohm_m2": 16.8}, "ground_state": {"method": "r²SCAN", "program": "our DFT code", "energy_above_hull_meV_per_atom": 0, "magnetic_order_without_4f_moments": "none"}, "notes_on_the_results": {"notes": ["The plasma frequency is 4.04 eV in the ab plane and 5.91 along c, with a root mean square of 4.75.", "The resistivity times λ is 16.8 × 10⁻¹⁶ Ω m² in the ab plane and 9.36 along c, with a harmonic mean of 13.3."]}, "run_times": {"this_property": ["Our DFT code, r²SCAN single point with band energies, 3 runs (5 atoms, 512 k-points): from 9 s (bands at 89 k-points) to 13 s (bands at 320 k-points) on 4 vCPUs (AMD EPYC), summing to 35 s.", "BoltzTraP2, band interpolation and Boltzmann transport, 2 runs (5 atoms, 5 bands): 7 s (89 irreducible k-points) and 7 s (264 irreducible k-points) on 4 vCPUs (Intel Xeon).", "Together these used 3.3 vCPU-minutes."]}}